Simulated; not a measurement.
{"formula": "Mo2Se3S", "space_group": "P3m1", "property": "point defect", "of": {"defect": "Nb on Mo's site", "site": ["Mo", "1a", 0, 0, 0]}, "method": {"name": "r²SCAN+rVV10 supercell at one k-point, searched from several starting structures in PBEsol, corrected for its size, and set against HSE06's band edges", "program": "VASP 6.6.1, with our DFT code for the band edges and the permittivity, and pydefect 0.10.1 for the correction", "known_error": "Twenty-four acceptors' levels were 0.26 eV from measured ones on average, and mostly too deep; formation energies were 0.5 eV off for Schottky and Frenkel pairs, nearly all in halides, and a like calculation of neutral oxygen vacancies was 0.8 eV off."}, "notes": ["Where Nb has a partly filled d or f shell, its levels are less sure, since r²SCAN misplaces such a shell.", "Only the nearest neighbours are listed, so longer bonds may be left out."], "caution": "Some of these results are doubtful; see the notes after them.", "structure": {"cell": {"a": 3.271, "c": 12.923}, "sites": [["Mo", "1a", 0, 0, 0], ["Mo", "1b", "1/3", "2/3", 0.4902], ["Se", "1a", 0, 0, 0.361], ["Se", "1a", 0, 0, 0.6193], ["Se", "1b", "1/3", "2/3", 0.8699], ["S", "1b", "1/3", "2/3", 0.117]], "relaxed_in": "r²SCAN+rVV10", "starting_structure": "a calculated one from the Open Quantum Materials Database"}, "values": {"host_band_gap_eV": 1.22, "stable_charges": [0, -1], "transition_levels": [{"charges": "0/-1", "above_valence_band_eV": 0.09, "below_conduction_band_eV": 1.13, "kind": "shallow acceptor"}], "formation_energy_with_fermi_level_at_valence_band_top_eV": {"0": 0.19, "-1": 0.28}, "formation_energy_with_fermi_level_in_mid_gap_eV": -0.33, "growth_for_these_energies": {"favours_the_defect": "most", "chemical_potentials_from_elements_at_0_K_eV": {"Nb": -2.61, "Mo": -1.84}, "in_equilibrium_with": ["the phases into which the crystal would decompose, in its place", "solid Mo₃Se₄S₂ from our own calculations", "solid NbSe₂ from the Materials Project"]}}, "ground_state": {"method": "r²SCAN+rVV10", "program": "our DFT code", "energy_above_hull_meV_per_atom": 7, "magnetic_order": "none"}, "notes_on_the_results": {"notes": ["Charges from +1 to −1 were calculated, in a supercell of 54 atoms whose images lie 9.8 Å apart. There, at one mean-value k-point, away from Γ, VASP relaxed nine defect structures with PBEsol, and then, with r²SCAN+rVV10, the best at each charge that the defect held. A relaxation stops, often at its first step in the second functional, once it is predicted to gain under 4 meV more in the first or 8 meV in the second, and that gain is counted. One that runs out of steps may have up to 50 meV left. The size correction (after Kumagai and Oba) uses a static permittivity of 6.6 to 16.1 by axis. Of two sites it is on the one that is lowest at a charge of +1, by 0.38 eV in PBEsol. Its other charges were started only there, and on another site its levels may differ.", "Aligned by the mean electrostatic potential, HSE06's valence-band top lies 0.23 eV below r²SCAN+rVV10's, and its conduction-band bottom 0.12 eV above r²SCAN+rVV10's, whose gap is 0.86 eV with the supercell's settings. Unless it is said below, a deep level stays put while those edges move, so its depth changes by that edge's shift.", "The level (0/−1) is shallow: no deeper state of its hole was found by a search that began in PBEsol, and a hydrogen-like model with a calculated band mass of 0.9 free-electron masses binds it by roughly 0.085 eV.", "At a charge of −1, it has 3 S at 2.47 Å and 3 Se at 2.58 Å, where Mo had 3 S at 2.42 Å and 3 Se at 2.53 Å.", "These energies put the crystal 7 meV per atom above its competing phases of other formulas, which is within the functional's error, so it is taken as level with them, which narrows the chemical potentials' range or fixes them.", "With the Fermi level less than 0.94 eV below the conduction-band bottom its energy is below zero, so it would form until it had pushed the Fermi level back.", "The remaining notes are on the crystal's structure and ground state.", "At its size, the gap in r²SCAN+rVV10 is typically 20 to 40% too narrow, by our tests, and can be under half the real one."]}, "run_times": {"this_property": ["Our DFT code, r²SCAN single point, 2 runs (6 atoms): 4 s (98 k-points) and 7 s (432 k-points) on 4 vCPUs (AMD EPYC).", "Our DFT code, r²SCAN single point with band energies, 3 runs (6 atoms, 225 k-points): from 5 s (bands at 12 k-points) to 13 s (bands at 123 k-points) on 4 vCPUs (AMD EPYC), summing to 27 s.", "Our DFT code, HSE06 single point with band energies (6 atoms, 144 k-points, bands at 2 k-points): 42 s on 16 vCPUs (AMD EPYC).", "Our DFT code, HSE06 single point (6 atoms, 144 k-points): 31 s on 16 vCPUs (AMD EPYC).", "Our DFT code, r²SCAN DFPT Γ-point phonons, permittivity and Born charges with their ground state (6 atoms, 225 k-points, 225-point k-mesh for the density and further k-points of its own for the field's response): 28 s on 16 vCPUs (AMD EPYC).", "pydefect, finite-size charge corrections, 8 runs: 2 to 3 s each on 4 vCPUs (AMD EPYC), summing to 18 s.", "Its runs, timed or not, include those on the perfect crystal, and any on an element, but not those behind its hull of competing phases."]}}